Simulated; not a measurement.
{"property": "adsorption energy", "adsorbate": "SiMe3(NMe2)", "adsorbate_name": "(dimethylamino)trimethylsilane", "adsorbate_formula": "C5H15NSi", "surface": "bare θ-TaN(0001), ending in Ta", "series": ["Adsorption of trimethylsilyl compounds, Me3SiX, on bare θ-TaN(0001), ending in Ta, changing the group X", "Adsorption of SiMe3(NMe2) on the bare close-packed faces of TiN, TaN and WC, changing the compound"], "definition": "The energy of the slab with one adsorbate, less those of the relaxed clean slab and the free adsorbate, so that a negative one means binding. It has no zero-point, thermal or spin–orbit term.", "method": "Plane-wave PAW DFT, with a dipole correction and Gaussian smearing of 0.2 eV, extrapolated to none. r²SCAN+rVV10 relaxed the slabs at a cutoff of 570 eV with a shifted 2×2 mesh, and their energies are single points with a shifted 3×3 mesh. rev-vdW-DF2 and vdW-DF2 each relaxed the lowest structure and its references again, with no search of its own (so a looser form may be lower in it) and with the slab scaled to its own lattice, at 510 eV (570 for vdW-DF2). The free adsorbate is in a box, at Γ with 0.01 eV of smearing, relaxed from a conformer that the learned potential OrbMol chose. The DFT code's cutoffs are the middle of a smooth edge, and its single points have its search for lower electronic states. The slab's runs have no spin.", "slab": "The slab was cut from the bulk crystal, with 7 atomic layers, and Ta outermost on both sides. The lowest 3 are held at the bulk's places. Its cell has 48 Ta and 36 N, and one adsorbate on one side, which is 1.12 per nm².", "search": "The learned potential PET-MAD with D3 and another learned potential proposed poses from 240 starts and 48 further moves. DFT took a few steps in 10 trials, and went on to relax 5. The search was for the whole molecule, and didn't look for its reactions, whose products may lie much lower. Starts were put in contact, so a barrier may lie between the gas and a structure here.", "known_errors": "Against 5 measured energies of small molecules on RuO₂, IrO₂ and TiN, r²SCAN+rVV10 failed our check. It missed them by 0.47 eV on average (41% of their mean), mostly binding too strongly. The other methods' errors in the energies were 31% in rev-vdW-DF2, 17% in vdW-DF2 and 36% in RPBE. None of those adsorbates had Si. Against the RPA on its own structures, on Cu, Ru, Mo and TiN, r²SCAN+rVV10 bound molecules more strongly by 0.42 eV on average (44%, in 38 cases), and atoms and radicals by 0.45 eV (12%, in 17). rev-vdW-DF2 did so by 21% and 13%. In 70 random cases, two searches that were at least as thorough as this one differed by over 0.05 eV in five (by up to 1.2 eV, or about 50%), and in a sixth only one of them found a minimum with the molecule whole. So a lower structure is missed in a few per cent or more. In 25 cases, 1.3 to 2 times the area moved the energy by 0.02 eV on average (1%), and 0.19 at most. On ten metallic faces two more held layers moved CO's and O's energies by 0.06 eV on average (2%), and by 0.13 at most.", "notes": ["θ-TaN has the structure of WC, and isn't the usual hexagonal phase, ε. Barrier films are mostly cubic or amorphous.", "The energies here count from a higher, metastable form."], "adsorption_energy_eV": {"r²SCAN+rVV10": -1.26, "rev-vdW-DF2": -0.97, "vdW-DF2": -0.54}, "agreement": "The 3 functionals agree on the sign. They span 0.72 eV, or 57% of r²SCAN+rVV10's value.", "lower_product_from_another_start": {"about": "So in r²SCAN+rVV10 the whole adsorbate is at best metastable. The barrier to this wasn't calculated and may be high, and other products may lie lower.", "binding": "It is split into C4H12NSi (bonded to the surface's Ta), CH2 (bonded to the surface's Ta) and H (bonded to the surface's Ta). Within the adsorbate 1 Si–C and 1 C–H bonds opened.", "energy_from_the_same_zero_eV": {"r²SCAN+rVV10": -5.16, "rev-vdW-DF2": -4.55, "vdW-DF2": -3.02}}, "log10_of_the_desorption_rate_per_s": {"about": "Only an estimate, which takes the binding energy for the barrier. Its prefactor of 1e16 per second is assumed, and could be off by two or three powers of ten. Each 0.1 eV of error in the energy is about another, and r²SCAN+rVV10 mostly binds too strongly, so the true rate is probably higher, and may lie outside the range. A reaction may come first.", "150 °C": {"r²SCAN+rVV10": 1, "range_over_the_functionals": [1, 10]}, "300 °C": {"r²SCAN+rVV10": 5, "range_over_the_functionals": [5, 11]}}, "in_r²SCAN+rVV10": {"geometry": {"about": "A bond here is a distance within 0.4 Å of the sum of two covalent radii, or 0.3 Å with H.", "binding": "Its N is bonded to 1 Ta of the surface; 1 of its H is bonded to 1 Ta of the surface; 1 of its C is bonded to 1 Ta of the surface.", "bonds_to_the_surface": {"adsorbate N (which had bonds to 2 C and 1 Si) to surface Ta (which had 3 N among its neighbours)": {"ang": [2.45], "bond_index_ICOBI": [0.37]}, "adsorbate H (which had bonds to 1 C) to surface Ta (which had 3 N among its neighbours)": {"ang": [2.23], "bond_index_ICOBI": [0.07]}, "adsorbate C (which had bonds to 3 H and 1 Si) to surface Ta (which had 3 N among its neighbours)": {"ang": [2.75], "bond_index_ICOBI": [0.13]}}, "height_of_its_lowest_N_over_the_outermost_Ta_ang": 2.56, "its_most_changed_bonds_free_and_adsorbed_ang": {"Si–N": [[1.735, 1.829]], "C–N": [[1.449, 1.487], [1.449, 1.483]], "C–H": [[1.093, 1.121], [1.092, 1.107], [1.092, 1.098], [1.102, 1.098]]}, "angles_free_and_adsorbed_deg": {"at its bonded N": [[111.6, 120.0, 120.1], [106.1, 107.0, 107.7]]}, "largest_move_in_the_slab_but_for_H_ang": {"Ta": 0.13}, "shortest_distance_to_its_periodic_images_ang": 4.96}, "parts_of_the_energy_eV": {"straining_the_slab": 0.18, "straining_the_adsorbate": 0.38, "between_its_periodic_images_without_the_slab": -0.01, "joining_the_two_in_those_shapes": -1.81}, "rVV10's_term_within_the_whole_eV": -0.73, "bader_charges_e": {"net_on_the_adsorbate's_atoms": -0.2, "at_its_closest_bonds_before_and_after": {"adsorbate N (which had bonds to 2 C and 1 Si)": [-1.51, -1.46], "adsorbate H (which had bonds to 1 C)": [0.0, -0.01], "adsorbate C (which had bonds to 3 H and 1 Si)": [-0.73, -0.88], "surface Ta (which had 3 N among its neighbours)": [0.79, 0.91]}}, "dipole_of_the_free_adsorbate_debye": 0.21, "work_function_clean_and_covered_eV": [5.23, 3.39], "d_band_centre_of_the_clean_site_from_the_fermi_level_eV": {"Ta": 1.42}, "other_relaxed_structures": [{"binding": "Its N is bonded to 1 Ta of the surface.", "closest_bonds": ["adsorbate N (which had bonds to 2 C and 1 Si) to surface Ta (which had 3 N among its neighbours), 2.42 Å"], "energy_from_the_same_zero_eV": -1.25}, {"binding": "Its N is bonded to 1 Ta of the surface; 2 of its H are each bonded to 1 Ta of the surface; 2 of its C are each bonded to 1 Ta of the surface.", "closest_bonds": ["adsorbate N (which had bonds to 2 C and 1 Si) to surface Ta (which had 3 N among its neighbours), 2.33 Å", "adsorbate H (which had bonds to 1 C) to surface Ta (which had 3 N among its neighbours), 2.06 Å"], "energy_from_the_same_zero_eV": -1.24}, {"binding": "Its N is bonded to 1 Ta of the surface; 2 of its H are each bonded to 1 Ta of the surface.", "closest_bonds": ["adsorbate N (which had bonds to 2 C and 1 Si) to surface Ta (which had 3 N among its neighbours), 2.44 Å", "adsorbate H (which had bonds to 1 C) to surface Ta (which had 3 N among its neighbours), 2.20 Å"], "energy_from_the_same_zero_eV": -1.2}], "structure": {"about": "In Å, from the slab's nearest atom, with z along the outward normal.", "cell_ang": [[10.15, 0.0, 0.0], [-5.075, 8.79, 0.0], [0.0, 0.0, 30.0]], "adsorbate": ["Si -1.19 -1.37 3.45", "C -0.38 -3.04 3.51", "H -0.31 -3.57 2.55", "H 0.65 -2.92 3.88", "H -0.90 -3.71 4.20", "C -0.08 -0.05 2.75", "H 0.66 -0.54 2.06", "H 0.53 0.46 3.49", "H -0.65 0.74 2.22", "C -1.57 -0.88 5.22", "H -1.88 0.17 5.32", "H -0.65 -1.00 5.80", "H -2.33 -1.50 5.70", "C -3.57 -0.27 2.91", "N -2.76 -1.44 2.51", "C -3.50 -2.64 2.99", "H -3.07 0.67 2.66", "H -3.79 -0.28 3.99", "H -4.55 -0.30 2.39", "H -2.99 -3.55 2.69", "H -4.51 -2.64 2.56", "H -3.60 -2.62 4.09"], "nearest_atoms_of_the_slab": ["Ta 0.00 0.00 0.00", "Ta -2.56 -1.48 0.08", "Ta -5.12 -0.01 -0.05", "Ta 0.00 -2.97 -0.06", "Ta -5.12 -2.96 -0.06", "Ta -2.56 1.48 -0.07", "Ta -2.55 -4.44 -0.07", "Ta 2.54 -1.50 -0.06", "Ta -0.01 2.92 -0.07", "Ta 2.53 1.46 -0.06", "Ta -0.02 -5.87 -0.06", "N 0.83 -1.48 -1.51"]}}, "as_the_other_functionals_relaxed_it": {"rev-vdW-DF2": {"lattice_longer_by_percent": 0.3, "bond_from_its_N_to_Ta_ang": 2.48}, "vdW-DF2": {"lattice_longer_by_percent": 2.7, "binding": "No atom of it is within bonding distance of the surface, and it has no ordinary hydrogen bond.", "distance_from_its_H_to_Ta_ang": 2.95}}, "orbital_levels_from_the_vacuum_eV": {"about": "An empty level within 1.2 eV of the vacuum is left out.", "r²SCAN+rVV10": {"free_adsorbate": {"highest_filled": -4.97}}}, "runs_below": "They are those on the slab with its adsorbate, and any that ran out of memory. The references' had like inputs, and are left out with their warnings. The first steps were stopped after six on purpose, which the DFT code can call a failure.", "run_times": ["relaxations with a learned potential, and not DFT (106 atoms): 15 s on one shared H100.", "search for poses with the learned potential PET-MAD-S 1.6.0 and D3 (106 atoms): 1,295 s on 16 vCPUs (AMD EPYC).", "r²SCAN+rVV10 first steps from several poses in the DFT code, 3 runs (106 atoms): 638 to 2,131 s each on 8 vCPUs (AMD EPYC, Intel Xeon).", "r²SCAN+rVV10 relaxation, 4 runs (106 atoms): 116 to 923 s each on 8 vCPUs (AMD EPYC).", "run in the DFT code that needed more memory, 2 runs: 762 to 997 s each on 8 vCPUs (AMD EPYC).", "r²SCAN+rVV10 single point (106 atoms): 691 s on 16 vCPUs (AMD EPYC).", "r²SCAN+rVV10 single point, 4 runs (106 atoms): 832 to 854 s each on 8 vCPUs (AMD EPYC).", "rev-vdW-DF2 relaxation, 2 runs (106 atoms): 395 to 469 s each on 8 vCPUs (AMD EPYC).", "rev-vdW-DF2 single point, 2 runs (106 atoms): 222 to 227 s each on 8 vCPUs (AMD EPYC).", "vdW-DF2 relaxation, 2 runs (106 atoms): 611 to 1,347 s each on 8 vCPUs (AMD EPYC).", "vdW-DF2 single point, 2 runs (106 atoms): 235 to 247 s each on 8 vCPUs (AMD EPYC)."]}